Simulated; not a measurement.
{"formula": "InCrZrS3", "space_group": "Cmcm", "property": "magnetic moments under pressure", "method": {"name": "r²SCAN, from cells of slightly less and more volume with the shape and atoms relaxed, at 0 K", "program": "dft", "known_error": "In our tests of r²SCAN on three strongly magnetic metals, the net moment's fall with pressure was within 12% of the measured one in two of them, but three times too small in YFe₂, and in 29 crystals whose d ln m/d ln V was 1 or more, another meta-GGA found no magnetic order in half, and typically differed by a factor of two in the rest."}, "notes": ["The remaining notes are on the crystal's structure and ground state.", "A non-collinear magnetic order, of which none was calculated, may be lower.", "Without a U, r²SCAN can turn an insulating sulfide or selenide with moments into a metal, as r²SCAN did GaV₄S₈ in our tests, though most such metals had no gap in HSE06 either.", "r²SCAN can give a metal moments that are too large, or that the real one lacks, and can choose the wrong order."], "caution": "The crystal's structure or ground state is in some doubt; see the notes after the results.", "values": {"log_moment_slope_with_log_volume": 0.33, "hydrostatic_bulk_modulus_GPa": 38.1}, "structure": {"cell": {"a": 3.649, "b": 13.657, "c": 10.168}, "sites": [["In", "4c", 0, 0.2729, 0.25], ["Cr", "4c", 0, 0.5979, 0.25], ["Zr", "4a", 0, 0, 0], ["S", "4c", 0, 0.9723, 0.25], ["S", "8f", 0, 0.3681, 0.519]], "relaxed_in": "r²SCAN", "starting_structure": "a calculated one from the Open Quantum Materials Database"}, "ground_state": {"method": "r²SCAN", "program": "dft", "energy_above_hull_meV_per_atom": 73, "magnetic_order": "antiferromagnetic"}, "notes_on_the_results": {"notes": ["With 2% less and more volume (steps of 0.02 in ln V), and the shape and atoms relaxed, in the same magnetic order, the pressure changes by +0.82 and −0.70 GPa, which is a bulk modulus of 38.1 GPa. Each 1% of volume changes a by 0.28%, b by 0.60% and c by 0.12%.", "The integral of the spin density's size, which is 0.74 μB per atom, changes by −0.68% when squeezed and by +0.64% when stretched, so d ln m/d ln V is 0.33.", "The remaining notes are on the crystal's structure and ground state.", "In its magnetic order, a distortion shifts atoms by up to 0.02 Å, which is averaged out in the structure that is given."]}, "run_times": {"this_property": ["r²SCAN relaxation in a fixed cell, 9 runs (24 atoms, 192 k-points, spin-polarised): from 57 s (3 steps) to 5.7 min (4 steps) on 16 vCPUs, summing to 23 min."]}}